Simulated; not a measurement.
{"formula": "MgGaVO4", "space_group": "P4_1", "property": "effective masses", "method": {"name": "r²SCAN+U without spin–orbit coupling or phonons, as the bare bands' conductivity masses, averaged over each edge's carriers at 300 K", "program": "The DFT code and BoltzTraP2 26.3.1"}, "notes": ["A carrier's mass is the harmonic mean over directions.", "The distance to the next band is the least at one k-point, among the states within 0.1 eV of the edge.", "The moments are held in their order, which a real crystal may have lost at 300 K. Another order, even of nearly the same energy, can halve or double a heavy mass.", "Values are capped at 50 mₑ. A heavier mass is only rough, and the interpolation's noise can make it far too light.", "These masses can depend strongly on the U, and with the same U two codes differed by a quarter in one of our tests. Real carriers in such a crystal may hop as small polarons, which are left out.", "The remaining notes are on the crystal's structure and ground state.", "In our tests on oxides, the gap in r²SCAN with a U missed measured ones by 0.5 eV on average, and was about as often too wide as too narrow.", "r²SCAN+U can choose the wrong magnetic order, or give one to a crystal that really has none.", "With a U, an order of the d orbitals can distort a crystal far more than it really does."], "caution": "Some of these results are doubtful; see the notes after them.", "values": {"electron_mass_mₑ": 36, "electron_masses_by_direction_mₑ": {"in the ab plane": "over 50", "along c": 15}, "electron_density_of_states_mass_mₑ": 20, "effective_density_of_conduction_states_at_300_K_per_cm3": 2.2e+21, "distance_to_the_next_conduction_band_of_its_spin_eV": 0.0, "hole_mass_mₑ": 41, "hole_masses_by_direction_mₑ": {"in the ab plane": "over 50", "along c": 26}, "hole_density_of_states_mass_mₑ": 18, "effective_density_of_valence_states_at_300_K_per_cm3": 1.9e+21, "distance_to_the_next_valence_band_of_its_spin_eV": 0.0}, "structure": {"cell": {"a": 5.97, "c": 8.302}, "sites": [["Mg", "4a", 0.2467, 0.2479, 0], ["Ga", "4a", 0.0012, 0.7533, 0.1239], ["V", "4a", 0.2525, 0.5005, 0.3765], ["O", "4a", 0.0207, 0.2431, 0.3871], ["O", "4a", 0.0246, 0.7503, 0.3639], ["O", "4a", 0.2374, 0.4808, 0.6152], ["O", "4a", 0.2521, 0.5248, 0.1318]], "relaxed_in": "r²SCAN+U (U = 1 eV on V)", "starting_structure": "a calculated one from the Open Quantum Materials Database"}, "ground_state": {"method": "r²SCAN+U", "program": "dft", "energy_above_hull_meV_per_atom": 33, "magnetic_order": "antiferromagnetic"}, "notes_on_the_results": {"notes": ["Electrons: 110 mₑ in the ab plane and 15.4 along c, with a harmonic mean of 36.0. Their density-of-states mass, with all bands and valleys, is 19.5 mₑ. At the edge's own wavevector, the next band of its spin lies 0.04 eV higher. Among the states within 0.1 eV of the edge, that vertical distance falls to zero.", "Holes: 57 mₑ in the ab plane and 26.2 along c, with a harmonic mean of 41.0. Their density-of-states mass, with all bands and valleys, is 17.9 mₑ. At the edge's own wavevector, the next band of its spin lies 0.05 eV lower. Among the states within 0.1 eV of the edge, that vertical distance falls to zero.", "HSE06 puts a band edge in another valley, so the masses may differ from these.", "The gap of these bands, 1.69 eV, is well under HSE06's, 3.25, but HSE06 can overstate the gaps of such compounds, so either may be the nearer.", "The magnetic cell is twice as large as the crystal's primitive cell. That folds the bands, so the next band can be the same one, brought from another wavevector.", "The remaining notes are on the crystal's structure and ground state.", "The crystal's relaxation began in space group P4_122 with 28 atoms in the primitive cell, and didn't keep that symmetry.", "The crystal lies 33 meV per atom above another structure of this formula, one from OQMD in space group P4_122."], "on_the_method": {"known_error": "We have no test on magnets or on bands as narrow as its electrons' and holes', whose masses depend strongly on the functional and the U, and whose real carriers often hop as small polarons."}}, "run_times": {"this_property": ["r²SCAN+U single point with band energies, 4 runs (56 atoms, 96 k-points, spin-polarised): from 82 s (bands at 20 k-points) to 9.8 min (bands at 320 k-points) on 16 vCPUs (AMD EPYC), summing to 24 min.", "BoltzTraP2, band interpolation and Boltzmann transport (56 atoms, 24 bands, 89 irreducible k-points): 5 s on 4 vCPUs (AMD EPYC).", "Together these used 6.5 vCPU-hours."]}}